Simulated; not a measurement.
{"formula": "BaCe(CO3)2F", "space_group": "R-3m", "property": "orbital make-up of the electronic states", "method": {"name": "r²SCAN+U (U = 1 eV on Ce), with Löwdin's projections of the states", "program": "dft", "known_error": "We haven't tested it with a U on an f shell, and without a U another choice of orbitals often changes a share by 10 to 60% of itself, and typically moves a centre by 0.1 eV, or by 0.3 for an early metal's d and 0.7 for a metal's p."}, "notes": ["The DFT code projects the states on free atoms' orbitals, made orthogonal by Löwdin's method, and our own script averages over energy, so counts and shares are approximate.", "A shell's centre is the mean energy of the middle 80% of its filled states, over all its element's atoms, and its marks are the means around their 10% and 90% points. Its count includes its share of the bonds, so a formally empty shell has one too.", "What a shell has below the lowest energy that is counted, as in the 2s bands of N, O and F, is left out, so its count can be short.", "Energies are from the valence-band top, and states are counted down to −12 eV, or −17 for Ba 5p. A shell may have gaps between its marks, so its centre is a mean and needn't be a level. Weight in a distant band can pull a mark far out, and the centre too.", "The U lowers the filled states of the shell that it acts on and raises the empty ones, so these figures depend on its size.", "The shares of the highest filled and the lowest empty state are means over any states that are degenerate with them. Those within 0.3 eV can differ, since a flatter band nearby can outweigh that state.", "The rest of the states lies in shells that aren't named, such as most elements' outer s, or in no orbital, as between the atoms. Most metals' empty p shells aren't projected on, so their neighbours' counts and shares take in part of that weight.", "The empty d shell of Ba is projected on for the shares, and not for the counts.", "The d shells of Ba and Ce are wide enough to take in part of the neighbours' states, so their weight in the filled states can be too high.", "These states are calculated without spin–orbit coupling, which would split Ba 5p and Ce 4f.", "The remaining notes are on the crystal's structure and ground state.", "In our tests on UO₂, CeO₂ and CeF₃, the gap in r²SCAN+U was about 1 to 3 eV too narrow (against the measured gaps in Chen and Kaltsoyannis, J. Phys. Chem. C 126, 11426, 2022; Lukens et al., Chemical Science, 2023; and Itoh et al., Journal of Luminescence, 2009).", "r²SCAN+U can choose the wrong magnetic order, or give one to a crystal that really has none."], "caution": "The crystal's structure or ground state is in some doubt; see the notes after the results.", "structure": {"cell": {"a": 5.078, "c": 38.152}, "sites": [["Ba", "3a", 0, 0, 0], ["Ba", "3b", 0, 0, 0.5], ["Ce", "6c", 0, 0, 0.2449], ["C", "6c", 0, 0, 0.1075], ["C", "6c", 0, 0, 0.3734], ["O", "18h", 0.1459, 0.8541, 0.3727], ["O", "18h", 0.1457, 0.8543, 0.1066], ["F", "6c", 0, 0, 0.1837]], "relaxed_in": "r²SCAN+U (U = 1 eV on Ce)", "starting_structure": "a measured one from the Crystallography Open Database"}, "values": {"filled_shells": {"Ba 5p": {"electrons_per_atom": 6.0, "centre_eV": -12.7, "lower_mark_eV": -12.9, "upper_mark_eV": -11.5}, "Ce 5d": {"electrons_per_atom": 1.1, "centre_eV": -5.77, "lower_mark_eV": -9.2, "upper_mark_eV": -3.4}, "Ce 4f": {"electrons_per_atom": 1.2, "centre_eV": -0.26, "lower_mark_eV": -3.5, "upper_mark_eV": 0.0}, "C 2p": {"electrons_per_atom": 1.3, "centre_eV": -8.07, "lower_mark_eV": -8.6, "upper_mark_eV": -7.5}, "O 2p": {"electrons_per_atom": 4.7, "centre_eV": -5.23, "lower_mark_eV": -9.0, "upper_mark_eV": -3.0}, "F 2p": {"electrons_per_atom": 5.6, "centre_eV": -4.66, "lower_mark_eV": -5.1, "upper_mark_eV": -4.0}}, "shares_within_0.3_eV_of_the_valence_band_top_percent": {"Ce 4f": 98, "F 2p": 1}, "shares_within_0.3_eV_of_the_conduction_band_bottom_percent": {"Ce 4f": 97, "O 2p": 1, "Ce 5d": 1, "C 2p": 1}, "shares_of_the_highest_filled_state_percent": {"Ce 4f": 98, "F 2p": 1}, "shares_of_the_lowest_empty_state_percent": {"Ce 4f": 96, "C 2p": 1, "Ce 5d": 1, "the rest": 1}, "other_spins_edge_below_the_valence_band_top_eV": 1.83, "other_spins_edge_above_the_conduction_band_bottom_eV": 0.89, "top_and_bottom_have_opposite_spins": false}, "ground_state": {"method": "r²SCAN+U", "program": "dft", "energy_above_hull_meV_per_atom": 2, "magnetic_order": "ferromagnetic", "kind_of_order_is_decided_in_this_method": false}, "notes_on_the_results": {"notes": ["The highest energy at which Ba 5p holds most of the states is −12.50 eV, and the next band begins 1.65 eV above that.", "The remaining notes are on the crystal's structure and ground state.", "The magnetic order is undecided, since the lowest states are too close to rank with confidence.", "The electrons with a U may settle in several states, and this is the lowest that a search found in this cell."]}, "run_times": {"this_property": ["r²SCAN+U single point with density of states, 2 runs (22 atoms, 6×6×6 k-mesh, 13×13×13 k-mesh for the density of states, spin-polarised): 96 s to 1.7 min each on 16 vCPUs (AMD EPYC).", "Of these, the runs added for the analysis of the shells (methods run: r²SCAN+U) used 26 vCPU-minutes.", "Of these, the runs added for the analysis of the band edges (methods run: r²SCAN+U) used 27 vCPU-minutes.", "A calculation may also rest on runs that weren't added for it."]}}